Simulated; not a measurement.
{"formula": "NH4NaNi3(P2O7)2·2H2O", "space_group": "C2/c", "property": "Bader charges", "method": {"name": "r²SCAN+U (U = 2.4 eV on Ni), with Bader's analysis of the density", "program": "our DFT code", "known_error": "In our tests on over 100 crystals, our DFT code's and VASP's mean charges of an element differed by 0.01 e in the median, and by about 0.3 e at most, in perchlorates, where our DFT code's match a calculation with all the electrons."}, "notes": ["Sites are numbered by element in the order of the structure's list, and are given only where an element's atoms differ by 0.05 e or more.", "A Bader charge is not an oxidation state: in a salt it's usually smaller, and in an alloy it also counts how the atoms share the space.", "Our own script averages the atoms' charges, and gives any maximum of the density on a bond between two like atoms of a non-metal or metalloid to those atoms.", "The remaining notes are on the crystal's structure and ground state.", "In our tests on oxides of divalent Mn or Ni, the gap in r²SCAN with a U was mostly too narrow, by up to 1.8 eV.", "r²SCAN+U can choose the wrong magnetic order, or give one to a crystal that really has none."], "caution": "The crystal's structure or ground state is in some doubt; see the notes after the results.", "values": {"mean_charges_e": {"Na": 0.89, "Ni": 1.44, "P": 3.87, "O": -1.5, "N": -1.18, "H": 0.57}, "charges_of_unlike_sites_e": {"O1": -1.56, "O2": -1.54, "O3": -1.26, "O4": -1.61, "O5": -1.52, "O6": -1.52, "O7": -1.51, "O8": -1.51, "H1": 0.52, "H2": 0.49, "H3": 0.63, "H4": 0.64}, "mean_basin_volumes_Å3": {"Na": 8.9, "Ni": 8.9, "P": 2.8, "O": 15.3, "N": 17.5, "H": 2.3}}, "structure": {"cell": {"a": 19.021, "b": 7.99, "c": 9.135, "beta": 108.12}, "sites": [["Na", "4e", 0, 0.5397, 0.25], ["Ni", "4c", 0.25, 0.25, 0], ["Ni", "8f", 0.1849, 0.3882, 0.4338], ["P", "8f", 0.1007, 0.3155, 0.0888], ["P", "8f", 0.1995, 0.047, 0.2429], ["O", "8f", 0.0253, 0.304, 0.9685], ["O", "8f", 0.1004, 0.4107, 0.232], ["O", "8f", 0.1147, 0.2553, 0.5185], ["O", "8f", 0.1194, 0.1215, 0.1421], ["O", "8f", 0.1608, 0.3761, 0.0223], ["O", "8f", 0.1827, 0.1221, 0.7979], ["O", "8f", 0.2301, 0.1734, 0.3714], ["O", "8f", 0.2447, 0.0438, 0.1314], ["N", "4e", 0, 0.957, 0.25], ["H", "8f", 0.015, 0.1204, 0.8462], ["H", "8f", 0.044, 0.0293, 0.2473], ["H", "8f", 0.0645, 0.2888, 0.5137], ["H", "8f", 0.1401, 0.225, 0.6268]], "relaxed_in": "r²SCAN+U (U = 2.4 eV on Ni)", "starting_structure": "a measured one from the Crystallography Open Database"}, "ground_state": {"method": "r²SCAN+U", "program": "our DFT code", "energy_above_hull_meV_per_atom": 0, "magnetic_order": "antiferromagnetic", "kind_of_order_is_decided_in_this_method": false}, "notes_on_the_results": {"notes": ["The remaining notes are on the crystal's structure and ground state.", "The magnetic order is undecided, since the lowest states are too close to rank with confidence.", "The gap depends on the order: in r²SCAN+U and on the same k-points, another state, with a net moment of 6.0 μB per formula unit, has a gap that is 0.06 eV narrower."]}, "run_times": {"this_property": ["Our DFT code, r²SCAN+U single point with Bader charges (66 atoms, 60 k-points, spin-polarised): 2.8 min on 16 vCPUs (AMD EPYC)."]}}